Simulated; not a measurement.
{"formula": "InZr3Te6", "space_group": "P2_1/m", "property": "orbital make-up of the electronic states", "method": {"name": "r²SCAN+rVV10, with Löwdin's projections of the states", "program": "our DFT code", "known_error": "In our tests on 61 crystals, our DFT code and VASP agreed within 0.05 eV on a centre and 1 point on a share nine times in ten, but another choice of orbitals often changes a share by 10 to 60% of itself, and typically moves a centre by 0.1 eV, or by 0.3 for an early metal's d and 0.7 for a metal's p."}, "notes": ["Our DFT code projects the states on free atoms' orbitals, made orthogonal by Löwdin's method, and our own script averages over energy, so counts and shares are approximate.", "A shell's centre is the mean energy of the middle 80% of its filled states, over all its element's atoms, and its marks are the means around their 10% and 90% points. Its count includes its share of the bonds, so a formally empty shell has one too.", "Energies are from the Fermi level, and states are counted down to −17 eV. A shell may have gaps between its marks, so its centre is a mean and needn't be a level. Weight in a distant band can pull a mark far out, and the centre too.", "Densities of states are of both spins, and are converged to about 5%, except beside narrow peaks and in dips. Those at the Fermi level are averaged over about 0.1 eV, so beside a steep edge they take in its tail.", "The rest of the states lies in shells that aren't named, such as most elements' outer s, or in no orbital, as between the atoms. Most metals' empty p shells aren't projected on, so their neighbours' counts and shares take in part of that weight.", "These states are calculated without spin–orbit coupling, which would split In 5p and Te 5p."], "values": {"filled_shells": {"In 5s": {"electrons_per_atom": 1.8, "centre_eV": -3.97, "lower_mark_eV": -6.2, "upper_mark_eV": -1.0}, "In 5p": {"electrons_per_atom": 1.2, "centre_eV": null, "lower_mark_eV": null, "upper_mark_eV": -1.4}, "Zr 4d": {"electrons_per_atom": 2.9, "centre_eV": -2.85, "lower_mark_eV": null, "upper_mark_eV": -0.7}, "Te 5s": {"electrons_per_atom": 1.8, "centre_eV": -11.38, "lower_mark_eV": -12.1, "upper_mark_eV": -9.3}, "Te 5p": {"electrons_per_atom": 4.4, "centre_eV": -2.98, "lower_mark_eV": -4.8, "upper_mark_eV": -1.2}}, "states_at_the_fermi_level_per_eV_per_atom": 0.27, "mean_states_per_eV_per_atom_in_ranges_from_the_fermi_level": {"−1.5 to 0 eV": 0.44, "−0.3 to 0 eV": 0.26, "0 to 0.3 eV": 0.36, "0 to 1.5 eV": 0.64}, "shares_at_the_fermi_level_percent": {"Zr 4d": 71, "Te 5p": 20, "In 5p": 3, "Te 5s": 1, "In 5s": 1, "the rest": 5}, "states_at_the_fermi_level_per_eV_per_atom_of_its_element": {"In 5s": 0.019, "In 5p": 0.072, "Zr 4d": 0.65, "Te 5s": 0.004, "Te 5p": 0.092}}, "structure": {"cell": {"a": 12.531, "b": 3.988, "c": 12.771, "beta": 108}, "sites": [["In", "2e", 0.1043, 0.25, 0.3836], ["Zr", "2e", 0.1475, 0.25, 0.0394], ["Zr", "2e", 0.5179, 0.25, 0.6364], ["Zr", "2e", 0.708, 0.25, 0.2749], ["Te", "2e", 0.1188, 0.25, 0.6381], ["Te", "2e", 0.3241, 0.25, 0.2503], ["Te", "2e", 0.4537, 0.25, 0.8355], ["Te", "2e", 0.6514, 0.25, 0.48], ["Te", "2e", 0.753, 0.25, 0.0594], ["Te", "2e", 0.9496, 0.25, 0.8505]], "relaxed_in": "r²SCAN+rVV10", "starting_structure": "a calculated one from the Alexandria database"}, "ground_state": {"method": "r²SCAN+rVV10", "program": "our DFT code", "energy_above_hull_meV_per_atom": 71, "magnetic_order": "none"}, "notes_on_the_results": {"notes": ["Part of In 5p lies far down, among the s bands, which pull its lower mark down to −11.7 eV, and can pull its centre too, which comes out at −4.94 eV, so neither is given as a value.", "Part of Zr 4d lies far down, among the s bands, which pull its lower mark down to −7.4 eV, so that isn't given as a value.", "Within 1.5 eV of the Fermi level the density of states, per eV and atom and averaged over about 0.1 eV, is highest (0.99) at the upper end of that range. Within 1.5 eV of the Fermi level it is lowest (0.15) at −0.50 eV."]}, "run_times": {"this_property": ["Our DFT code, r²SCAN+rVV10 single point with density of states (20 atoms, 81 k-points, 612-point k-mesh for the density of states): 4.5 min on 16 vCPUs (Intel Xeon)."]}}